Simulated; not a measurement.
{"formula": "Ba2AlTaO6", "space_group": "Fm-3m", "property": "lattice thermal conductivity", "of": {"temperature_K": 300}, "method": {"name": "the phonons' Boltzmann equation with three-phonon, four-phonon and isotope scattering, and wave-like tunnelling between branches, on forces from r²SCAN", "program": "The DFT code, phono3py 4.13 and FourPhonon 1.3, with our own scripts for the force constants", "known_error": "In our test of r²SCAN near 300 K on 44 crystals that are bonded in three dimensions, it lay typically 13% above single crystals' measured values and 50% above polycrystals', and one in ten was off by a factor of 2."}, "notes": ["The crystal is taken as perfectly ordered, and any mixing of its elements on one kind of site, as in a solid solution, would usually lower the conductivity, and greatly if their masses differ widely.", "The conductivity is a mean over directions, for the perfect lattice as it is at 0 K, whether or not that survives to this temperature.", "The force constants were fitted to the forces in 52 randomly displaced supercells, with Born charges found by perturbation theory with r²SCAN.", "The strongest bonds set the cubic forces' share, which says little of a loosely held atom.", "The carriers' medians are weighted by the heat that each mode carries, and that of the free path needn't be the product of the other two. These medians follow whichever modes still carry the heat, so more scattering can raise them.", "Branches are counted from the lowest at each wavevector.", "The phonons' mesh has 729 wavevectors, and a listed mode's share of the heat is that of all its equivalent wavevectors together. The modes nearest Γ also stand for the longer waves that the mesh misses, so their shares, and those of the lowest frequencies, depend on the mesh.", "Tunnelling between branches is in the conductivity, and is left out of the shares of the heat and of the medians.", "Wavevectors q are in the reciprocal axes of the conventional cell.", "The values leave out spin–orbit coupling.", "The remaining notes are on the crystal's structure and ground state.", "In a wide-gap oxide of Ti, V, Nb, Ta, Mo or W, the gap in r²SCAN is typically 0 to 15% below the measured edge of absorption, by our tests.", "With spin–orbit coupling a gap in r²SCAN is usually too narrow, so it needn't be nearer the real one than the gap without."], "structure": {"cell": {"a": 7.974}, "sites": [["Ba", "8c", 0.25, 0.25, 0.25], ["Al", "4a", 0, 0, 0], ["Ta", "4b", 0.5, 0.5, 0.5], ["O", "24e", 0.2479, 0, 0]], "relaxed_in": "r²SCAN", "starting_structure": "a calculated one from the Alexandria database"}, "values": {"conductivity_W_per_m_K": 8.6, "isotopically_pure_conductivity_W_per_m_K": 8.6, "conductivity_in_100_nm_grains_W_per_m_K": 5.4, "frequency_below_which_heat_is_carried_in_100_nm_grains_cm-1": {"50%": 94, "90%": 335}, "percent_of_heat_by_the_lowest_three_branches_in_100_nm_grains": 60, "lattice_thermal_diffusivity_mm2_per_s": 3.3, "isochoric_heat_capacity_MJ_per_m3_K": 2.59, "heat_carriers": {"median_free_path_nm": 49, "median_speed_km_per_s": 3.3, "median_lifetime_ps": 13, "percent_of_heat_capacity_that_carries_half_the_heat": 0.77}, "frequency_below_which_heat_is_carried_cm-1": {"50%": 73, "90%": 299}, "percent_of_heat_by_frequency_cm-1": {"0 to 50": 19, "50 to 100": 51, "100 to 150": 9, "150 to 200": 4, "200 to 250": 2, "250 to 300": 4, "300 to 350": 5, "350 to 400": 2, "over 400": 3}, "percent_of_heat_by_branch": {"1": 21, "2": 28, "3": 26, "4": 1, "5": 2, "6": 2, "7 to 30": 20}, "modes_that_carry_the_most_heat": [{"branch": 3, "at": "q = (1/9, 1/9, 1/9)", "equivalent_wavevectors": 8, "frequency_cm-1": 55, "speed_km_per_s": 6.5, "lifetime_ps": 35, "percent_of_heat": 11.7}, {"branch": 2, "at": "q = (2/9, 0, 0)", "equivalent_wavevectors": 6, "frequency_cm-1": 39, "speed_km_per_s": 3.9, "lifetime_ps": 79, "percent_of_heat": 6.7}, {"branch": 1, "at": "q = (2/9, 0, 0)", "equivalent_wavevectors": 6, "frequency_cm-1": 39, "speed_km_per_s": 3.9, "lifetime_ps": 79, "percent_of_heat": 6.7}, {"branch": 2, "at": "q = (2/9, 2/9, 0)", "equivalent_wavevectors": 12, "frequency_cm-1": 54, "speed_km_per_s": 3.6, "lifetime_ps": 42, "percent_of_heat": 5.0}, {"branch": 3, "at": "q = (1/3, 1/9, 1/9)", "equivalent_wavevectors": 24, "frequency_cm-1": 94, "speed_km_per_s": 5.3, "lifetime_ps": 8.9, "percent_of_heat": 4.1}, {"branch": 3, "at": "q = (2/9, 2/9, 0)", "equivalent_wavevectors": 12, "frequency_cm-1": 84, "speed_km_per_s": 5.7, "lifetime_ps": 14, "percent_of_heat": 4.0}, {"branch": 2, "at": "q = (1/3, 1/9, 1/9)", "equivalent_wavevectors": 24, "frequency_cm-1": 59, "speed_km_per_s": 3.3, "lifetime_ps": 19, "percent_of_heat": 3.5}, {"branch": 2, "at": "q = (1/9, 1/9, 1/9)", "equivalent_wavevectors": 8, "frequency_cm-1": 28, "speed_km_per_s": 3.3, "lifetime_ps": 29, "percent_of_heat": 2.6}], "heat_capacity_weighted_anharmonic_linewidth_percent_of_frequency": 1.8, "cubic_forces_at_classical_thermal_displacements_percent_of_harmonic": 13, "four_phonon_percent_of_heat_carrying_phonons_scattering": 4, "tunnelling_percent_of_conductivity": 4}, "ground_state": {"method": "r²SCAN", "program": "dft", "energy_above_hull_meV_per_atom": 0, "magnetic_order": "none"}, "notes_on_the_results": {"notes": ["The conductivity would be 4% higher without four-phonon scattering, and 1% lower in the relaxation-time approximation.", "Our own correction for the longest sound waves, which phono3py's mesh samples poorly, gives 15% of the conductivity.", "The grains' walls are taken to scatter every phonon. The conductivity in grains includes 0.36 W/(m K) of tunnelling, which was calculated again with the walls' scattering added to the modes' widths.", "Tunnelling isn't calculated again for the mean values without four-phonon scattering and with one isotope of each element, but is held at 0.38 W/(m K).", "By the fitted force constants, the lowest optical mode at Γ is 141 cm⁻¹, with 100% of its kinetic energy on Ba; and the lowest mode of the waves that double the cell, at L, is 92 cm⁻¹, moving the atoms mostly across the wavevector, with 60% of its kinetic energy on Ba and 33% on Ta. A mode can be low because its atoms are heavy, so these shares needn't show which atom is held most loosely.", "A separate calculation of its harmonic spectrum, by frozen waves, found no imaginary mode at its own wavevectors."]}, "run_times": {"this_property": ["Drawing of randomly displaced supercells: 1 s on 4 vCPUs (AMD EPYC).", "r²SCAN single point, 40 runs: from 9 s (30 atoms, 12 k-points) to 27 s (50 atoms, 2×2×2 k-mesh) on 4 vCPUs (AMD EPYC), summing to 11 min.", "r²SCAN single point, 16 runs (50 atoms): from 7 s to 11 s (both of those: 9 k-points) on 16 vCPUs (AMD EPYC), summing to 2.2 min.", "r²SCAN DFPT permittivity and Born charges with their ground state (10 atoms, 4×4×4 k-mesh, further k-points of its own for the field's response): 13 s on 4 vCPUs (AMD EPYC).", "phono3py and FourPhonon, phonon Boltzmann transport with three-phonon scattering and randomly sampled four-phonon processes, after a fit of force constants to given forces (10 atoms, 729 three-phonon q-points): 43 s on 16 vCPUs (Intel Xeon).", "Together these used 94 vCPU-minutes."]}}